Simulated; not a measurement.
{"molecule": "AsEt2", "what": "The cross section and rate for the ionisation of diethylarsenic by electrons, with its polarisability, in the gas", "formula": "C4H10As", "ligands": {"Et": "ethyl"}, "about": "Each species is calculated as one molecule in vacuum, in its lowest form found. Molecules are chosen to fill series, and some have never been made.", "series": ["The ions of MEt2, in the gas", "The ions of AsX2, in the gas", "The ions of AsH₂₋ₙEtₙ, in the gas", "The ions of AsEtₙ, in the gas"], "method": {"structure": "The lowest form found of the neutral, a doublet, from starts that the learned potential OrbMol-v2 proposed. It was relaxed in ωB97X-D3(BJ), in PySCF.", "cross_section": "The binary-encounter-Bethe (BEB) model of Kim and Rudd (Phys. Rev. A 50, 3954), a formula with no fitted constant, on the binding and kinetic energies of Hartree–Fock orbitals from PySCF 2.15.1. Those are in def2-TZVP. The level with the largest share (96%) of the orbital that ωB97X-D3(BJ)'s ion lacks is moved to ωB97M-V's vertical ionisation energy, as is any that lies above that, and the others keep Hartree–Fock's energies, which are often too deep. The rates depend strongly on those levels, so they're rougher than the peak. It's the total over all the ions that a collision gives, but leaves out excitation followed by autoionisation. Orbitals of like energies are listed together. Atoms beyond Ne have that basis uncontracted, and SBKJC core potentials, after Huo and Kim (Chem. Phys. Lett. 319, 576). Ionisation from those cores is left out.", "on_G₀W₀'s_levels": "The same sum, on ωB97X-D3(BJ)'s orbitals in that basis, with their binding energies from PySCF's G₀W₀ (density-fitted, by analytic continuation), and with no level moved. Each estimates a band of the photoelectron spectrum, without spin–orbit coupling, though beyond about 20 eV a real band often breaks up into satellites. Levels that DFT puts deeper than 40 eV only keep DFT's energies, and are marked so. A level's make-up is Löwdin's, in the free atoms' orbitals. Each spin has levels of its own, which only roughly stand for the ion's multiplets.", "dipole_and_polarisability": "ωB97M-V without its VV10 term, in PySCF, with all electrons in x2c-TZVPPall and diffuse functions. The polarisability is the electronic part alone, from the dipole in small static fields."}, "checks_against_measurements": ["On 13 measured peak cross sections of main-group molecules (etchants, CO2 and halides of Si, Ga, Ge and Sn), BEB on Hartree–Fock's levels is off by a mean of 1.54 Å² (20.6%), and it misses the limits that were set beforehand (20% in values, 50% in their differences, and 85% of those with the right sign). Its mean signed error is -9.8%, and its largest is 3.71 Å². Its differences between related molecules are 38% off, and 10 of the 11 that are clearly not zero have the right sign. On those 13, BEB on G₀W₀'s levels is off by 22.7%, and misses the limits too. On 7 more (alcohols, oxides of nitrogen and C2H2), which are too few to judge, the two are off by 12.5% and 20.6%, or 16.1% and 19.5% with a rough value for SiMe4.", "The rates, and the cross sections away from the peak, aren't checked.", "On 240 measured photoelectron bands up to 20 eV, of 50 small closed-shell molecules with no metal (matched in order), G₀W₀ is off by a mean of 0.24 eV (1.6%) and at most 1.0 eV, which passes the limit of 3% that was set beforehand. On 58 measured first bands of closed shells, many with heavy atoms, G₀W₀ is off by a mean of 0.15 eV (1.3%) and at most 0.5 eV, which passes the limit of 3% that was set beforehand. Radicals' aren't checked.", "On 16 measured polarisabilities (of hydrides, halides, three metallocenes and OsO4), ωB97M-V is off by a mean of 0.31 Å³ (3.6%), which passes the limit of 6% that was set beforehand, as do its trends. It had no case like this one, so this counts as unchecked."], "vertical_ionisation_energy_eV": {"ωB97M-V": 7.7, "PBE0-D3(BJ)": 7.78, "r²SCAN-D4": 7.88, "B2GP-PLYP-D3(BJ)": 7.74, "CCSD(T)": 7.78}, "Hartree–Fock_orbitals_[binding_eV,kinetic_eV,electrons]": [[8.5, 15.6, 1, "moved to the ionisation energy"], [9.4, 19.9, 1], [9.8, 20.9, 1], [11.1, 29.2, 2], [13.2, 28.5, 2], [13.7, 26.8, 2], [13.8, 32.4, 2], [14.3, 28.4, 2], [15.0, 28.5, 2], [15.9, 24.2, 2], [16.4, 24.1, 3], [16.8, 22.6, 1], [18.6, 18.8, 1], [19.9, 20.3, 1], [22.4, 34.4, 2], [23.8, 28.8, 2], [27.8, 33.8, 3], [28.2, 30.8, 1], [305.5, 435.9, 8]], "BEB_cross_section_Å²": {"8 eV": 0.0552, "10 eV": 0.505, "12 eV": 1.31, "15 eV": 2.84, "20 eV": 6.24, "30 eV": 11.1, "50 eV": 14.8, "70 eV": 15.3, "100 eV": 14.6, "200 eV": 11.2, "500 eV": 6.43, "1000 eV": 3.86}, "its_peak": {"eV": 68, "Å²": 15.3}, "BEB_rate_coefficient_for_Maxwellian_electrons_m³_per_s": {"kT = 2 eV": {"value": 7.1e-16, "with_the_methods'_highest_and_lowest_ionisation_energies": [6.6e-16, 7.1e-16]}, "kT = 3 eV": {"value": 4.4e-15, "with_the_methods'_highest_and_lowest_ionisation_energies": [4.3e-15, 4.4e-15]}, "kT = 5 eV": {"value": 2.4e-14, "with_the_methods'_highest_and_lowest_ionisation_energies": [2.4e-14, 2.4e-14]}, "kT = 10 eV": {"value": 1.1e-13, "with_the_methods'_highest_and_lowest_ionisation_energies": [1.1e-13, 1.1e-13]}}, "on_G₀W₀'s_levels": {"G₀W₀_levels_[binding_eV,kinetic_eV,electrons,make-up]": [[7.9, 15.8, 1, "91% As 4p"], [9.2, 21.2, 1, "52% As 4p, 23% C 2p"], [9.6, 21.9, 1, "50% As 4p, 25% C 2p"], [10.5, 30.0, 2, "58% C 2p, 24% As 4p"], [12.5, 29.1, 2, "52% C 2p, 47% H 1s"], [12.9, 27.3, 2, "52% C 2p, 44% H 1s"], [12.9, 33.1, 2, "73% C 2p, 25% H 1s"], [13.5, 28.5, 2, "63% C 2p, 27% H 1s"], [14.1, 29.4, 2, "68% C 2p, 24% H 1s"], [14.9, 24.4, 2, "66% C 2p, 24% H 1s"], [15.3, 24.4, 3, "65% C 2p, 31% H 1s"], [15.6, 23.0, 1, "63% C 2p, 29% H 1s"], [17.2, 20.2, 1, "41% C 2p, 37% As 4s"], [17.9, 21.6, 1, "36% As 4s, 35% C 2p"], [20.0, 35.5, 2, "40% C 2s, 37% H 1s"], [21.1, 28.8, 2, "33% C 2s, 26% H 1s"], [24.2, 34.3, 3, "59% C 2s, 27% H 1s"], [24.5, 30.9, 1, "56% C 2s, 25% H 1s"], [279.5, 435.5, 8, "99% C 1s", "DFT's"]], "BEB_cross_section_Å²": {"8 eV": 0.00985, "10 eV": 0.47, "12 eV": 1.35, "15 eV": 3.23, "20 eV": 7.14, "30 eV": 12.5, "50 eV": 16.3, "70 eV": 16.8, "100 eV": 15.9, "200 eV": 12.2, "500 eV": 6.93, "1000 eV": 4.15}, "its_peak": {"eV": 66, "Å²": 16.8}, "BEB_rate_coefficient_for_Maxwellian_electrons_m³_per_s": {"kT = 2 eV": 7.3e-16, "kT = 3 eV": 4.8e-15, "kT = 5 eV": 2.7e-14, "kT = 10 eV": 1.3e-13}, "agreement": "Its first level, at 7.94 eV, is 3% above ωB97M-V's vertical ionisation energy without its spin–orbit shift. Its peak is 10% above that on Hartree–Fock's levels, and its rate at kT = 3 eV is 9% above theirs."}, "in_ωB97M-V": {"dipole_moment_D": 1.19, "mean_polarisability_Å³": 12.8}, "atoms_in_ωB97X-D3(BJ)_Å": "As 0.000 0.000 0.000; C -1.368 -1.345 2.188; C -0.664 -1.633 0.864; H -0.689 -0.852 2.903; H -1.735 -2.271 2.661; H -2.233 -0.678 2.044; H -1.343 -2.138 0.156; H 0.194 -2.311 1.011; C 1.424 0.106 -2.536; C 0.777 -0.884 -1.571; H 0.691 0.841 -2.905; H 2.234 0.670 -2.045; H 1.856 -0.405 -3.412; H -0.026 -1.455 -2.069; H 1.511 -1.626 -1.213", "run_times": ["ωB97X-D3(BJ) relaxations of a neutral species, with its vibrations, and its single points in four functionals and with spin–orbit coupling, and its ions at that structure, its Hartree–Fock orbitals and its dipole in small fields, in PySCF (15 atoms): 901 s on 4 vCPUs (AMD EPYC).", "ωB97X-D3(BJ) single points of a neutral and its cation, with the neutral's Hartree–Fock orbitals and G0W0 levels, in PySCF (15 atoms): 119 s on 4 vCPUs (AMD EPYC)."]}